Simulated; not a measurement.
{"formula": "Zr4GaGe", "space_group": "P4/mcc", "property": "relaxed structure and formation energy", "method": {"name": "r²SCAN", "program": "dft", "known_error": "On alloys and other crystals with few anions or none in our tests, it missed measured formation enthalpies by 0.05 eV per atom and volumes by 1.5% on average. Its competing phases and elements may have used any of our builds. Put on one zero, their energies agreed within 0.13 meV per atom in nine of ten, but about one magnetic run in fifty ended in another state."}, "notes": ["A learned potential took the relaxation's first steps, and DFT finished it. No distortion of lower symmetry was looked for, except any that an order of spins or orbitals brings, so the crystal may be unstable against one.", "The hull is built from a list of measured and predicted phases of these elements, in the same method. Most of those were relaxed by a learned potential and then loosely by DFT, which in a few left the potential's cell as it was.", "In our tests the cohesive energies of 22 transition metals missed by 0.4 eV per atom on average, and a compound carries its elements' errors in proportion.", "The states at the Fermi level are averaged over about 0.1 eV.", "The formation energy is relative to ω-Zr (lower in r²SCAN than its usual form), α-Ga and diamond Ge."], "values": {"formation_energy_eV_per_atom": -0.67, "energy_above_hull_meV_per_atom": 9, "cohesive_energy_eV_per_atom": 5.58, "band_gap_eV": 0.0, "states_at_fermi_level_per_eV_per_atom": 0.74, "unenhanced_sommerfeld_coefficient_mJ_per_K2_per_mol_of_atoms": 1.75, "density_g_per_cm3": 6.95, "volume_Å3_per_atom": 20.19, "magnetic_order": "none", "dimensions_of_bonding": 3, "is_polar": false, "nearest_neighbours_Å": {"Ga–Ga": 2.71, "Ge–Ge": 2.71, "Zr–Ge": 2.87}, "neighbours": {"Zr": "2 Ge at 2.87 Å, 2 Ga at 2.87 Å and 11 Zr at 2.93 to 3.59 Å", "Ga": "2 Ga at 2.71 Å and 8 Zr at 2.87 Å", "Ge": "2 Ge at 2.71 Å and 8 Zr at 2.87 Å"}, "lowest_mixture_of_other_formulas": [{"formula": "Zr2Ga", "space_group": "I4/mcm", "share_of_atoms": 0.5, "formation_energy_eV_per_atom": -0.53, "structure_is_from": "the Materials Project"}, {"formula": "Zr2Ge", "space_group": "I4/mcm", "share_of_atoms": 0.5, "formation_energy_eV_per_atom": -0.806, "structure_is_by_analogy": true}], "energy_above_that_mixture_meV_per_atom": -2}, "structure": {"cell": {"a": 6.687, "c": 5.418}, "sites": [["Zr", "8m", 0.1554, 0.3458, 0], ["Ga", "2a", 0, 0, 0.25], ["Ge", "2c", 0.5, 0.5, 0.25]], "relaxed_in": "r²SCAN", "before_relaxation": {"source": "a calculated one from the Alexandria database", "space_group": "P4/mcc", "cell": {"a": 6.697, "c": 5.448}, "sites": [["Zr", "8m", 0.1552, 0.3455, 0], ["Ga", "2a", 0, 0, 0.25], ["Ge", "2c", 0.5, 0.5, 0.25]]}}, "notes_on_the_results": {"notes": ["The crystal lies 9 meV per atom above another structure of this formula, one built by analogy with a form of Hf₄GaGe, in space group I422. That structure has a formation energy of −0.679 eV per atom and 20.2 Å³ per atom, and is listed with 6 atoms in its primitive cell. On its own mesh of k-points, that structure's gap is zero in r²SCAN.", "The relaxed crystal is itself among the listed phases, one from Alexandria.", "No lower state came from starting with parallel or opposed spins."]}, "run_times": {"relaxation_and_ground_state": ["The learned potential PET-MAD, first guess at the structure, which DFT may not use (12 atoms): 9 s on 4 vCPUs (AMD EPYC).", "r²SCAN single point, 12 runs: from 9 s (12 atoms, 48 k-points, spin-polarised) to 58 s (12 atoms, 128 k-points, spin-polarised, light settings) on 4 vCPUs, summing to 4.4 min.", "r²SCAN relaxation (12 atoms, 160 k-points, 5 steps): 25 s on 4 vCPUs (Intel Xeon 6975P-C).", "r²SCAN single point with band energies (12 atoms, 180 k-points, bands at 106 k-points): 11 s on 16 vCPUs (AMD EPYC).", "Together these used 23 vCPU-minutes."]}}